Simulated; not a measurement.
{"material": "amorphous Ti₀.₈Hf₀.₂O₁.₂₂N₀.₅₂ on Si", "family": "amorphous insulators on silicon, germanium and other cubic channels", "design": {"channel": "Si", "host": "Ti", "guest": "Hf", "share": 0.2, "nitrogen": 0.3}, "what": "one periodic stack of amorphous Ti₀.₈Hf₀.₂O₁.₂₂N₀.₅₂ and Si(001), with two interfaces", "formula": "Hf9Ti36N28O64Si88", "method": "A stack is periodic, with two abrupt interfaces on Si(001), and has no native oxide, interlayer, hydrogen or fixed charge. The insulator has just enough extra anions to take the electrons of the faces' cut bonds. The insulator was melted and quenched between the faces by the learned potential PET-MAD, with every mass set to 25 u, under restraints that keep the channel whole, its back bonds free of anions, the anions apart and the film unpolarised. Then r²SCAN relaxed it for up to about eight steps at one k-point, with the channel's inner planes held, and lined up the two sides by the potentials at their atoms. The insulator's edges are medians over 5 cells of the glass alone, which PET-MAD quenched and r²SCAN relaxed. They are from PBE0 with 1/ε∞ of exact exchange, in one snapshot of PET-MAD's zero-point and 300 K vibrations. The channel's edges are HSE06's at r²SCAN's lattice, with the valence edge raised as spin–orbit coupling raises r²SCAN's. The code is our DFT code, but for the channel's lattice and spin–orbit shift and the glass's ε∞, which are VASP's.", "check_against_measurements": {"summary": "This method failed its check, against internal photoemission from one group on 12 channels and photoemission from seven groups on silicon. Between channels, a change in the insulator's conduction edge over the channel's valence edge was 0.68 eV off (root mean square), where 0.5 was allowed and predicting no change gives 0.70. A change of insulator was 0.69 eV off for electrons, against 0.64, and 0.87 for holes, against 0.92. Without silica, both were about twice as far off as predicting no change. Against internal photoemission, the conduction edges of insulators other than silica lay 0.5 eV too low on silicon, on average, and 0.5 eV too high on germanium. Barriers for holes were 0.7 eV too high on average, and Al₂O₃'s and HfO₂'s on silicon 0.9 to 2.3 eV too high. Nine of the alloy channels weren't compared, SiGe among them. The channel's gap, which the barrier for electrons subtracts, is unchecked, as are the density, the permittivity and the bonds.", "properties": {}}, "caveats": ["The potential feels no long-range field, and it sets where the ions near the interface end up, and so the interface's dipole. Melting eight pairs again in r²SCAN moved their mean barriers by up to 0.7 eV, and the standard errors leave that out.", "A stack has a gap if r²SCAN gives it over 0.3 eV at its one k-point. The others are averaged in, and the mean is unsound if they are the majority.", "By our own rule, a cell is partly crystallised if its cations' strongest Bragg peak is over half a perfect crystal's. Glassy ones have 0.15 to 0.4 of it, and some lie between.", "The hybrid's gaps of these glasses can miss those of real films by about 2 eV either way. Silica's is 9.9 eV against a measured 8.9 (Afanas'ev and Stesmans, 2000)."], "against_photoemission": "This very pair wasn't compared. In the check's TiO₂ on Si, the barrier for holes is 1.13 eV above one group's measured value. Nitrogen moves the valence edge, and this design may miss by another amount.", "this_stack": {"electron_barrier_ev": -0.01, "hole_barrier_ev": 2.276, "r2scan_gap_at_one_k_point_ev": 0.359}, "mean_of_all_stacks": {"electron_barrier_ev": null, "hole_barrier_ev": null, "percent_with_a_gap": 30.0}, "partly_crystallised": false, "strongest_bragg_peak_of_the_cations": 0.389, "mean_atom_of_the_channel_faces": {"bonds_to_insulator_anions": 2.0, "bonds_to_insulator_cations": 0.125, "bonds_along_the_face": 0.0, "share_with_under_four_bonds": 0.0}, "largest_force_left_ev_angstrom": 0.118, "quench_ps": 14.7, "structure_from_learned_potential": {"lattice_angstrom": [[10.88, 0.0, 0.0], [0.0, 10.88, 0.0], [0.0, 0.0, 28.889]], "sites_fractional": [["Si", 0.0284, 0.0234, 0.4652], ["Si", 0.2312, 0.2386, 0.47], ["Si", 0.0108, 0.5133, 0.4607], ["Si", 0.2268, 0.7053, 0.4743], ["Si", 0.5296, 0.0084, 0.4658], ["Si", 0.7192, 0.2163, 0.4773], ["Si", 0.5225, 0.5074, 0.4874], ["Si", 0.7073, 0.7239, 0.4738], ["Si", 0.1289, 0.3743, 0.419], ["Si", 0.3802, 0.1275, 0.4261], ["Si", 0.1332, 0.8665, 0.4255], ["Si", 0.378, 0.6045, 0.4296], ["Si", 0.6233, 0.3738, 0.4305], ["Si", 0.8726, 0.128, 0.4255], ["Si", 0.6292, 0.8683, 0.4194], ["Si", 0.8591, 0.626, 0.4233], ["Si", 0.9962, 0.2493, 0.3762], ["Si", 0.254, 0.9987, 0.3783], ["Si", 0.9955, 0.751, 0.3781], ["Si", 0.2548, 0.5, 0.3755], ["Si", 0.5006, 0.2548, 0.3787], ["Si", 0.7536, 0.0004, 0.3763], ["Si", 0.4927, 0.742, 0.3785], ["Si", 0.745, 0.4927, 0.3776], ["Si", 0.125, 0.125, 0.3295], ["Si", 0.375, 0.375, 0.3295], ["Si", 0.125, 0.625, 0.3295], ["Si", 0.375, 0.875, 0.3295], ["Si", 0.625, 0.125, 0.3295], ["Si", 0.875, 0.375, 0.3295], ["Si", 0.625, 0.625, 0.3295], ["Si", 0.875, 0.875, 0.3295], ["Si", 0.0, 0.0, 0.2825], ["Si", 0.25, 0.25, 0.2825], ["Si", 0.0, 0.5, 0.2825], ["Si", 0.25, 0.75, 0.2825], ["Si", 0.5, 0.0, 0.2825], ["Si", 0.75, 0.25, 0.2825], ["Si", 0.5, 0.5, 0.2825], ["Si", 0.75, 0.75, 0.2825], ["Si", 0.125, 0.375, 0.2354], ["Si", 0.375, 0.125, 0.2354], ["Si", 0.125, 0.875, 0.2354], ["Si", 0.375, 0.625, 0.2354], ["Si", 0.625, 0.375, 0.2354], ["Si", 0.875, 0.125, 0.2354], ["Si", 0.625, 0.875, 0.2354], ["Si", 0.875, 0.625, 0.2354], ["Si", 0.0, 0.25, 0.1883], ["Si", 0.25, 0.0, 0.1883], ["Si", 0.0, 0.75, 0.1883], ["Si", 0.25, 0.5, 0.1883], ["Si", 0.5, 0.25, 0.1883], ["Si", 0.75, 0.0, 0.1883], ["Si", 0.5, 0.75, 0.1883], ["Si", 0.75, 0.5, 0.1883], ["Si", 0.125, 0.125, 0.1412], ["Si", 0.375, 0.375, 0.1412], ["Si", 0.125, 0.625, 0.1412], ["Si", 0.375, 0.875, 0.1412], ["Si", 0.625, 0.125, 0.1412], ["Si", 0.875, 0.375, 0.1412], ["Si", 0.625, 0.625, 0.1412], ["Si", 0.875, 0.875, 0.1412], ["Si", 0.997, 0.0015, 0.094], ["Si", 0.253, 0.2504, 0.0925], ["Si", 0.0008, 0.4994, 0.0932], ["Si", 0.2502, 0.7544, 0.0921], ["Si", 0.4968, 0.9995, 0.093], ["Si", 0.7519, 0.2535, 0.095], ["Si", 0.4972, 0.5009, 0.094], ["Si", 0.7482, 0.7551, 0.0943], ["Si", 0.1339, 0.3816, 0.0451], ["Si", 0.3782, 0.1259, 0.0436], ["Si", 0.1193, 0.8809, 0.0452], ["Si", 0.3799, 0.6295, 0.0452], ["Si", 0.6282, 0.3786, 0.0487], ["Si", 0.8758, 0.1314, 0.0471], ["Si", 0.627, 0.8817, 0.0456], ["Si", 0.8737, 0.6302, 0.0488], ["Si", 0.0235, 0.2367, 0.0017], ["Si", 0.2269, 0.0229, 0.9977], ["Si", 0.0103, 0.7342, 0.9999], ["Si", 0.2323, 0.534, 0.9972], ["Si", 0.5274, 0.2382, 0.0003], ["Si", 0.7314, 0.0304, 0.9996], ["Si", 0.5333, 0.7281, 0.9995], ["Si", 0.7382, 0.5196, 0.002], ["Ti", 0.3563, 0.2079, 0.8574], ["Ti", 0.3611, 0.6193, 0.6355], ["O", 0.5212, 0.5369, 0.8976], ["O", 0.3672, 0.8843, 0.5873], ["O", 0.4403, 0.2288, 0.7071], ["O", 0.1314, 0.1379, 0.9805], ["Ti", 0.1209, 0.1901, 0.9052], ["Ti", 0.5755, 0.1795, 0.6696], ["O", 0.2122, 0.3269, 0.6901], ["Hf", 0.1245, 0.6234, 0.91], ["Ti", 0.5873, 0.6954, 0.9009], ["N", 0.2276, 0.0968, 0.8685], ["Ti", 0.4614, 0.7763, 0.5426], ["Hf", 0.6442, 0.7171, 0.6294], ["N", 0.866, 0.6834, 0.7736], ["O", 0.8345, 0.916, 0.8284], ["N", 0.9534, 0.7129, 0.6802], ["O", 0.7564, 0.5611, 0.6187], ["O", 0.7229, 0.6015, 0.8612], ["Ti", 0.1907, 0.9404, 0.8894], ["N", 0.6977, 0.2901, 0.6967], ["O", 0.143, 0.6001, 0.7209], ["Ti", 0.5319, 0.1254, 0.7727], ["Ti", 0.8997, 0.8626, 0.5525], ["Ti", 0.3408, 0.0492, 0.6057], ["O", 0.8375, 0.0716, 0.6775], ["O", 0.4663, 0.3261, 0.961], ["N", 0.5807, 0.654, 0.5003], ["Ti", 0.7596, 0.3037, 0.7575], ["N", 0.6328, 0.0936, 0.4995], ["Ti", 0.8956, 0.5923, 0.8321], ["Ti", 0.9384, 0.0888, 0.8401], ["N", 0.171, 0.324, 0.7941], ["Ti", 0.1395, 0.1538, 0.5546], ["O", 0.7523, 0.2931, 0.5256], ["N", 0.2887, 0.7363, 0.5279], ["O", 0.9791, 0.2756, 0.9495], ["O", 0.8011, 0.4538, 0.9586], ["O", 0.1092, 0.6122, 0.4824], ["Ti", 0.6521, 0.8668, 0.8253], ["O", 0.2345, 0.5843, 0.8458], ["Ti", 0.8646, 0.1659, 0.6239], ["N", 0.5893, 0.0157, 0.8182], ["O", 0.6042, 0.8627, 0.5792], ["N", 0.0234, 0.5134, 0.7914], ["N", 0.3005, 0.4546, 0.6188], ["Ti", 0.928, 0.6091, 0.6205], ["Hf", 0.6153, 0.4482, 0.8418], ["O", 0.3665, 0.1525, 0.7926], ["O", 0.8049, 0.9628, 0.9589], ["Ti", 0.5834, 0.0311, 0.5631], ["O", 0.6926, 0.858, 0.6743], ["Hf", 0.8661, 0.3675, 0.903], ["O", 0.8227, 0.7696, 0.6064], ["O", 0.0002, 0.2164, 0.6682], ["O", 0.4941, 0.768, 0.9473], ["Ti", 0.7741, 0.4457, 0.6729], ["O", 0.8254, 0.4106, 0.8296], ["O", 0.4834, 0.7571, 0.6758], ["Ti", 0.1166, 0.7682, 0.6884], ["O", 0.5029, 0.7604, 0.8507], ["O", 0.8231, 0.4517, 0.7389], ["O", 0.6155, 0.7852, 0.765], ["O", 0.8844, 0.9985, 0.5961], ["O", 0.6864, 0.6219, 0.6959], ["Ti", 0.5048, 0.6311, 0.742], ["O", 0.5015, 0.3113, 0.6261], ["O", 0.2454, 0.2077, 0.6066], ["O", 0.6304, 0.1358, 0.9818], ["O", 0.4332, 0.3712, 0.8521], ["Ti", 0.7594, 0.7564, 0.7306], ["O", 0.2562, 0.2982, 0.9035], ["N", 0.4697, 0.0285, 0.6481], ["O", 0.3797, 0.9388, 0.7364], ["Hf", 0.0936, 0.3566, 0.6355], ["O", 0.7915, 0.1025, 0.8755], ["Ti", 0.913, 0.3749, 0.5563], ["O", 0.4362, 0.126, 0.5621], ["O", 0.034, 0.7723, 0.5703], ["O", 0.9676, 0.7657, 0.9458], ["Ti", 0.3763, 0.3794, 0.6784], ["O", 0.0398, 0.0079, 0.7938], ["Ti", 0.2029, 0.815, 0.5785], ["Ti", 0.3341, 0.7298, 0.8351], ["Hf", 0.8763, 0.8802, 0.9034], ["Hf", 0.8802, 0.8951, 0.6571], ["O", 0.4746, 0.9173, 0.5061], ["Ti", 0.265, 0.2537, 0.7506], ["Ti", 0.6517, 0.3032, 0.5809], ["O", 0.6971, 0.8285, 0.8895], ["O", 0.9403, 0.4231, 0.496], ["Ti", 0.9685, 0.5679, 0.729], ["N", 0.3629, 0.6675, 0.7755], ["N", 0.2209, 0.7246, 0.6363], ["O", 0.9654, 0.966, 0.511], ["O", 0.643, 0.6282, 0.982], ["N", 0.6712, 0.1407, 0.6034], ["N", 0.113, 0.6274, 0.984], ["N", 0.0229, 0.0051, 0.8919], ["Ti", 0.3931, 0.4187, 0.9158], ["O", 0.2719, 0.8923, 0.8254], ["O", 0.4862, 0.1424, 0.8868], ["Ti", 0.3764, 0.339, 0.5733], ["O", 0.0614, 0.9321, 0.6731], ["O", 0.2587, 0.962, 0.9485], ["O", 0.7945, 0.7862, 0.5129], ["O", 0.4873, 0.6537, 0.5937], ["N", 0.0018, 0.2359, 0.5786], ["O", 0.9738, 0.7357, 0.8551], ["Ti", 0.6414, 0.1665, 0.862], ["Ti", 0.9559, 0.8444, 0.7867], ["N", 0.9997, 0.2476, 0.862], ["N", 0.2737, 0.5174, 0.94], ["Ti", 0.5114, 0.9204, 0.694], ["O", 0.173, 0.9963, 0.5779], ["O", 0.6068, 0.0581, 0.7207], ["N", 0.1284, 0.1288, 0.4878], ["N", 0.9068, 0.2092, 0.7712], ["O", 0.2569, 0.2891, 0.5242], ["N", 0.7956, 0.3389, 0.6119], ["N", 0.6245, 0.2549, 0.8013], ["O", 0.9796, 0.5112, 0.8893], ["O", 0.58, 0.5242, 0.779], ["O", 0.2276, 0.7697, 0.8941], ["O", 0.1323, 0.8289, 0.752], ["Hf", 0.9869, 0.0843, 0.7241], ["O", 0.4424, 0.5386, 0.6858], ["Ti", 0.9992, 0.3391, 0.8043], ["N", 0.8765, 0.9007, 0.7355], ["Ti", 0.236, 0.9586, 0.7669], ["O", 0.6818, 0.3197, 0.8905], ["O", 0.3517, 0.4106, 0.747], ["N", 0.4921, 0.4129, 0.5354], ["Hf", 0.221, 0.5192, 0.7793], ["N", 0.0114, 0.4884, 0.5858], ["N", 0.9519, 0.4759, 0.6694], ["O", 0.1788, 0.1011, 0.7331]]}, "structure_after_r2scan": {"lattice_angstrom": [[10.88, 0.0, 0.0], [0.0, 10.88, 0.0], [0.0, 0.0, 28.889]], "sites_fractional": [["Si", 0.0248, 0.0231, 0.465], ["Si", 0.2296, 0.2386, 0.4688], ["Si", 0.0125, 0.5134, 0.4612], ["Si", 0.2258, 0.7061, 0.4739], ["Si", 0.5277, 0.01, 0.465], ["Si", 0.7191, 0.2175, 0.4762], ["Si", 0.5186, 0.5077, 0.4852], ["Si", 0.7083, 0.7248, 0.4723], ["Si", 0.1284, 0.3757, 0.4186], ["Si", 0.378, 0.128, 0.4258], ["Si", 0.131, 0.8664, 0.426], ["Si", 0.3762, 0.6064, 0.4288], ["Si", 0.6234, 0.3739, 0.4299], ["Si", 0.8718, 0.1288, 0.4251], ["Si", 0.6285, 0.8698, 0.4192], ["Si", 0.859, 0.6237, 0.4237], ["Si", 0.9965, 0.2495, 0.3758], ["Si", 0.2524, 0.9978, 0.3782], ["Si", 0.9948, 0.7499, 0.3782], ["Si", 0.2545, 0.5003, 0.3749], ["Si", 0.5001, 0.2541, 0.3781], ["Si", 0.7533, 0.001, 0.3758], ["Si", 0.4936, 0.7422, 0.3779], ["Si", 0.7456, 0.4926, 0.377], ["Si", 0.125, 0.125, 0.3295], ["Si", 0.375, 0.375, 0.3295], ["Si", 0.125, 0.625, 0.3295], ["Si", 0.375, 0.875, 0.3295], ["Si", 0.625, 0.125, 0.3295], ["Si", 0.875, 0.375, 0.3295], ["Si", 0.625, 0.625, 0.3295], ["Si", 0.875, 0.875, 0.3295], ["Si", 0.0, 0.0, 0.2825], ["Si", 0.25, 0.25, 0.2825], ["Si", 0.0, 0.5, 0.2825], ["Si", 0.25, 0.75, 0.2825], ["Si", 0.5, 0.0, 0.2825], ["Si", 0.75, 0.25, 0.2825], ["Si", 0.5, 0.5, 0.2825], ["Si", 0.75, 0.75, 0.2825], ["Si", 0.125, 0.375, 0.2354], ["Si", 0.375, 0.125, 0.2354], ["Si", 0.125, 0.875, 0.2354], ["Si", 0.375, 0.625, 0.2354], ["Si", 0.625, 0.375, 0.2354], ["Si", 0.875, 0.125, 0.2354], ["Si", 0.625, 0.875, 0.2354], ["Si", 0.875, 0.625, 0.2354], ["Si", 0.0, 0.25, 0.1883], ["Si", 0.25, 0.0, 0.1883], ["Si", 0.0, 0.75, 0.1883], ["Si", 0.25, 0.5, 0.1883], ["Si", 0.5, 0.25, 0.1883], ["Si", 0.75, 0.0, 0.1883], ["Si", 0.5, 0.75, 0.1883], ["Si", 0.75, 0.5, 0.1883], ["Si", 0.125, 0.125, 0.1412], ["Si", 0.375, 0.375, 0.1412], ["Si", 0.125, 0.625, 0.1412], ["Si", 0.375, 0.875, 0.1412], ["Si", 0.625, 0.125, 0.1412], ["Si", 0.875, 0.375, 0.1412], ["Si", 0.625, 0.625, 0.1412], ["Si", 0.875, 0.875, 0.1412], ["Si", 0.9974, 0.0008, 0.0943], ["Si", 0.252, 0.2505, 0.0928], ["Si", 0.0007, 0.4995, 0.0934], ["Si", 0.2497, 0.7539, 0.0923], ["Si", 0.4963, 0.9995, 0.0935], ["Si", 0.7516, 0.2537, 0.0952], ["Si", 0.4979, 0.5, 0.0943], ["Si", 0.7481, 0.7543, 0.0945], ["Si", 0.1326, 0.3808, 0.0449], ["Si", 0.3767, 0.1249, 0.0441], ["Si", 0.1184, 0.8794, 0.0449], ["Si", 0.3776, 0.6261, 0.0457], ["Si", 0.6275, 0.378, 0.0485], ["Si", 0.8746, 0.1296, 0.0478], ["Si", 0.625, 0.8802, 0.0462], ["Si", 0.8725, 0.6288, 0.0487], ["Si", 0.0214, 0.2349, 0.0029], ["Si", 0.226, 0.0225, 0.9985], ["Si", 0.0106, 0.7307, 0.0004], ["Si", 0.2314, 0.5318, 0.997], ["Si", 0.5263, 0.2359, 0.0014], ["Si", 0.7295, 0.0287, 0.0012], ["Si", 0.5292, 0.7271, 0.0012], ["Si", 0.736, 0.5195, 0.002], ["Ti", 0.3546, 0.2054, 0.8574], ["Ti", 0.3618, 0.6214, 0.6348], ["O", 0.5262, 0.5298, 0.8993], ["O", 0.3658, 0.8872, 0.5879], ["O", 0.4399, 0.2315, 0.7067], ["O", 0.1297, 0.137, 0.981], ["Ti", 0.122, 0.1909, 0.9069], ["Ti", 0.5697, 0.1787, 0.6701], ["O", 0.2115, 0.3229, 0.6898], ["Hf", 0.1196, 0.6222, 0.9095], ["Ti", 0.5803, 0.6907, 0.9047], ["N", 0.2226, 0.0976, 0.8676], ["Ti", 0.4683, 0.7697, 0.5396], ["Hf", 0.6425, 0.7164, 0.6285], ["N", 0.8674, 0.6792, 0.7725], ["O", 0.8296, 0.9047, 0.8295], ["N", 0.953, 0.7079, 0.679], ["O", 0.7519, 0.5583, 0.6193], ["O", 0.723, 0.5971, 0.8581], ["Ti", 0.192, 0.9386, 0.89], ["N", 0.6971, 0.2854, 0.6972], ["O", 0.1394, 0.6004, 0.7217], ["Ti", 0.5338, 0.1154, 0.7741], ["Ti", 0.8999, 0.8603, 0.5519], ["Ti", 0.3373, 0.0493, 0.6051], ["O", 0.8372, 0.0687, 0.6775], ["O", 0.4633, 0.3219, 0.9617], ["N", 0.5768, 0.6576, 0.4986], ["Ti", 0.7593, 0.3026, 0.7583], ["N", 0.6306, 0.0966, 0.4982], ["Ti", 0.8917, 0.5891, 0.8322], ["Ti", 0.941, 0.0813, 0.8435], ["N", 0.1712, 0.3201, 0.7947], ["Ti", 0.1355, 0.1512, 0.5527], ["O", 0.7519, 0.294, 0.5248], ["N", 0.2921, 0.7382, 0.527], ["O", 0.9762, 0.2747, 0.9507], ["O", 0.797, 0.4564, 0.9573], ["O", 0.1103, 0.6117, 0.4839], ["Ti", 0.6488, 0.8558, 0.8274], ["O", 0.2292, 0.5838, 0.8453], ["Ti", 0.8602, 0.1592, 0.6231], ["N", 0.5884, 0.0061, 0.8195], ["O", 0.6049, 0.8589, 0.5781], ["N", 0.0192, 0.5058, 0.7904], ["N", 0.3021, 0.4537, 0.6188], ["Ti", 0.9238, 0.6035, 0.6214], ["Hf", 0.6145, 0.4418, 0.8426], ["O", 0.3693, 0.1515, 0.7928], ["O", 0.8021, 0.9614, 0.9598], ["Ti", 0.5811, 0.0275, 0.5601], ["O", 0.6918, 0.854, 0.6748], ["Hf", 0.8648, 0.3642, 0.9039], ["O", 0.8238, 0.766, 0.6062], ["O", 0.0005, 0.2109, 0.6677], ["O", 0.4852, 0.7654, 0.9488], ["Ti", 0.769, 0.4419, 0.6735], ["O", 0.8241, 0.4026, 0.8296], ["O", 0.4805, 0.7569, 0.6732], ["Ti", 0.1154, 0.7644, 0.6881], ["O", 0.4984, 0.753, 0.8529], ["O", 0.8128, 0.4535, 0.7397], ["O", 0.6142, 0.776, 0.767], ["O", 0.883, 0.9958, 0.5966], ["O", 0.6812, 0.6205, 0.6964], ["Ti", 0.5037, 0.6239, 0.7432], ["O", 0.5014, 0.3093, 0.6254], ["O", 0.2371, 0.2102, 0.6055], ["O", 0.629, 0.1336, 0.9823], ["O", 0.4305, 0.3699, 0.8525], ["Ti", 0.7552, 0.752, 0.731], ["O", 0.2543, 0.2963, 0.9043], ["N", 0.4645, 0.0306, 0.6493], ["O", 0.3825, 0.9374, 0.7376], ["Hf", 0.0957, 0.3447, 0.6341], ["O", 0.7903, 0.0907, 0.8761], ["Ti", 0.9112, 0.3715, 0.5561], ["O", 0.4333, 0.1272, 0.5625], ["O", 0.0373, 0.7759, 0.568], ["O", 0.9634, 0.7611, 0.9465], ["Ti", 0.3732, 0.3808, 0.6774], ["O", 0.034, 0.0037, 0.7941], ["Ti", 0.2058, 0.8158, 0.5772], ["Ti", 0.3308, 0.7274, 0.8356], ["Hf", 0.8703, 0.8758, 0.9054], ["Hf", 0.8779, 0.8919, 0.6572], ["O", 0.4776, 0.9214, 0.5076], ["Ti", 0.2666, 0.2524, 0.7508], ["Ti", 0.6506, 0.298, 0.58], ["O", 0.6924, 0.8203, 0.8918], ["O", 0.9454, 0.4214, 0.4971], ["Ti", 0.9647, 0.5631, 0.7291], ["N", 0.3617, 0.6648, 0.7761], ["N", 0.2206, 0.7248, 0.6362], ["O", 0.96, 0.9718, 0.5118], ["O", 0.6399, 0.6291, 0.9819], ["N", 0.6692, 0.1351, 0.6016], ["N", 0.1135, 0.6256, 0.9833], ["N", 0.0214, 0.9962, 0.8927], ["Ti", 0.3915, 0.4155, 0.9167], ["O", 0.2731, 0.8914, 0.8262], ["O", 0.4835, 0.1385, 0.8865], ["Ti", 0.3769, 0.3384, 0.5717], ["O", 0.0581, 0.9289, 0.6737], ["O", 0.2593, 0.9648, 0.9484], ["O", 0.797, 0.7797, 0.5128], ["O", 0.4876, 0.6526, 0.5925], ["N", 0.9967, 0.2312, 0.578], ["O", 0.9722, 0.7277, 0.8556], ["Ti", 0.6411, 0.1591, 0.863], ["Ti", 0.9512, 0.8431, 0.787], ["N", 0.9974, 0.2411, 0.8632], ["N", 0.2731, 0.5166, 0.9395], ["Ti", 0.5084, 0.9183, 0.6933], ["O", 0.1726, 0.9968, 0.5764], ["O", 0.6045, 0.0546, 0.7205], ["N", 0.1256, 0.1299, 0.4862], ["N", 0.9085, 0.211, 0.7694], ["O", 0.2558, 0.287, 0.5233], ["N", 0.7913, 0.3353, 0.6118], ["N", 0.6258, 0.2455, 0.8024], ["O", 0.9793, 0.5047, 0.8883], ["O", 0.5748, 0.5136, 0.7794], ["O", 0.224, 0.7684, 0.894], ["O", 0.1348, 0.8294, 0.7513], ["Hf", 0.9875, 0.0822, 0.7233], ["O", 0.4388, 0.5391, 0.686], ["Ti", 0.9983, 0.3327, 0.8052], ["N", 0.8716, 0.8976, 0.736], ["Ti", 0.2373, 0.9562, 0.7674], ["O", 0.6813, 0.3122, 0.8907], ["O", 0.347, 0.4107, 0.7463], ["N", 0.488, 0.4145, 0.534], ["Hf", 0.2165, 0.5162, 0.7795], ["N", 0.0102, 0.4834, 0.5879], ["N", 0.9432, 0.4706, 0.6708], ["O", 0.179, 0.0984, 0.7342]]}, "definitions": "The barrier for holes is the channel's valence edge less the insulator's, and that for electrons is the insulator's conduction edge less the channel's. By our own rule, the glass's valence edge passes over one filled level for every 20 anions, which in oxides usually puts it 0.2 to 0.7 eV under the highest, and with nitrogen can put it further. Its conduction edge passes over up to as many empty levels that are spread over fewer than ten atoms.", "notes_on_the_results": {"why_null": "Most of this design's stacks have no gap, so charge can cross their interfaces and pin the line-up. The mean barriers are left null, as are those of each stack with no gap."}, "run_times": ["r²SCAN and HSE06 on the channel's crystal in our DFT code (8 atoms): 26 s on 16 vCPUs (Intel Xeon).", "melt, quench and vibrations of the glass with PET-MAD, 6 runs (107 atoms): 1,884 to 1,922 s each on 4 vCPUs (AMD EPYC).", "r²SCAN relaxation of the glass in our DFT code, with no result: 953 s on 16 vCPUs (Intel Xeon).", "r²SCAN relaxation of the glass in our DFT code, 5 runs (107 atoms): 453 to 634 s each on 16 vCPUs (Intel Xeon).", "levels of the glass in our DFT code, once with HSE06 and twice with dielectric-dependent PBE0, 5 runs (107 atoms): 403 to 906 s each on 16 vCPUs (AMD EPYC, Intel Xeon).", "melt and quench of the insulator on the channel with PET-MAD, 10 runs (225 atoms): 526 to 1,577 s each on 16 vCPUs (AMD EPYC, Intel Xeon).", "r²SCAN relaxation of the stack in our DFT code, 10 runs (225 atoms): 147 to 500 s each on 16 vCPUs (Intel Xeon)."]}